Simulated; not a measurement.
{"formula": "BaBiO2Br", "space_group": "Cmcm", "property": "relaxed structure and formation energy", "method": {"name": "r²SCAN", "program": "dft", "known_error": "On oxides and halides in our tests, it missed measured formation enthalpies by 0.07 eV per atom and volumes by 1% on average. Its competing phases and elements may have used any of our builds. Put on one zero, their energies agreed within 0.13 meV per atom in nine of ten, but about one magnetic run in fifty ended in another state."}, "notes": ["A learned potential took the relaxation's first steps, and DFT finished it. No distortion of lower symmetry was looked for, except any that an order of spins or orbitals brings, so the crystal may be unstable against one.", "The values with spin–orbit coupling rest on a further run, with no atom moved. All the others leave it out. In our tests on four compounds of Pb, formation energies lay 0.12 eV per atom below measured enthalpies on average without the coupling, and 0.03 below with it.", "The hull is built from a list of measured and predicted phases of these elements, in the same method. Most of those were relaxed by a learned potential and then loosely by DFT, which in a few left the potential's cell as it was.", "Without spin–orbit coupling, which lowers free atoms of Tl, Pb, Bi and Po, the cohesive energy is too high.", "The formation energy is relative to bcc Ba, rhombohedral Bi, O₂ molecules and solid Br₂.", "The relaxed crystal is itself among the listed phases, one from the Materials Project.", "With spin–orbit coupling a gap in r²SCAN is usually too narrow, so it needn't be nearer the real one than the gap without."], "values": {"formation_energy_eV_per_atom": -2.146, "energy_above_hull_meV_per_atom": 0, "cohesive_energy_eV_per_atom": 4.41, "band_gap_eV": 3.62, "gap_is_direct": false, "least_direct_gap_eV": 3.67, "density_g_per_cm3": 6.52, "volume_Å3_per_atom": 23.36, "magnetic_order": "none", "formation_energy_with_spin_orbit_eV_per_atom": -2.065, "band_gap_with_spin_orbit_eV": 3.29, "least_direct_gap_with_spin_orbit_eV": 3.34, "dimensions_of_bonding": 3, "is_polar": false, "nearest_neighbours_Å": {"Bi–O": 2.2, "Ba–O": 2.66, "Ba–Br": 3.42}, "neighbours": {"Ba": "4 O at 2.66 Å and 4 Br (2 at 3.42 and 2 at 3.56 Å) [BaO₄Br₄ square antiprism]", "Bi": "4 O at 2.20 Å [BiO₄, all to one side, with angles of 75, 82 and 127°]", "O": "2 Bi at 2.20 Å (105° apart) and 2 Ba at 2.66 Å", "Br": "4 Ba (2 at 3.42 and 2 at 3.56 Å)"}, "shortest_distances_of_other_pairs_Å": {"Bi–Bi": 3.49, "Ba–Bi": 3.89}, "lowest_mixture_of_other_formulas": [{"formula": "Ba3BiO3Br3", "space_group": "Pnma", "share_of_atoms": 0.6, "formation_energy_eV_per_atom": -2.47, "structure_is_by_analogy": true}, {"formula": "Bi5O7Br", "space_group": "Cmce", "share_of_atoms": 0.26, "formation_energy_eV_per_atom": -1.299, "structure_is_from": "the Materials Project"}, {"formula": "BaBi2O4", "space_group": "C2/m", "share_of_atoms": 0.14, "formation_energy_eV_per_atom": -1.831, "structure_is_by_analogy": true}], "energy_above_that_mixture_meV_per_atom": -70}, "structure": {"cell": {"a": 5.997, "b": 13.485, "c": 5.777}, "sites": [["Ba", "4c", 0, 0.1115, 0.25], ["Bi", "4c", 0, 0.4272, 0.25], ["O", "8e", 0.276, 0, 0], ["Br", "4c", 0, 0.7532, 0.25]], "relaxed_in": "r²SCAN", "before_relaxation": {"source": "a calculated one from the Materials Project", "space_group": "Cmcm", "cell": {"a": 6.08, "b": 13.67, "c": 5.85}, "sites": [["Ba", "4c", 0, 0.1116, 0.25], ["Bi", "4c", 0, 0.4277, 0.25], ["O", "8e", 0.2743, 0, 0], ["Br", "4c", 0, 0.7539, 0.25]]}}, "notes_on_the_results": {"notes": ["Through its 4 O and 4 Br, Ba shares edges with 6 Ba and 2 Bi, and corners with 4 Ba and 4 Bi. Through its 4 O, Bi shares edges with 2 Ba and 2 Bi, and corners with 4 Ba.", "Learned potentials relaxed some other structures of this formula and put them higher, and DFT didn't calculate them. The nearest is in space group I4mm, and is estimated to lie about 100 meV per atom higher.", "No moments survive from a start with parallel spins.", "The band gap is indirect, from the zone-boundary point k = (0.5, 0.5, 0) to a point near k = (0.34, 0, 0). At their nearest, the two edges' k-points lie 0.29 Å⁻¹ apart. The least direct gap lies at a point near k = (0.41, 0, 0). Here k is in the reciprocal axes of the conventional cell.", "Without spin–orbit coupling, a wide gap in r²SCAN of an oxide of Bi is typically within about 10% of the measured edge of absorption."]}, "run_times": {"relaxation_and_ground_state": ["The learned potential PET-MAD, first guess at the structure, which DFT may not use (10 atoms): 14 s on 4 vCPUs (Intel Xeon).", "r²SCAN single point, 3 runs (10 atoms): from 6 s (36 k-points) to 11 s (160 k-points) on 4 vCPUs (AMD EPYC), summing to 28 s.", "r²SCAN relaxation (10 atoms, 48 k-points, 7 steps): 15 s on 4 vCPUs (AMD EPYC).", "r²SCAN single point with band energies, 4 runs (10 atoms, 48 k-points): from 10 s (bands at 26 k-points) to 14 s (bands at 72 k-points) on 4 vCPUs, summing to 46 s.", "r²SCAN+SOC single point with band energies, 2 runs (10 atoms, 36 k-points): 8 s (bands at 13 k-points) and 11 s (with a search for the band edges over many further k-points) on 16 vCPUs (AMD EPYC).", "Together these used 12 vCPU-minutes."]}}